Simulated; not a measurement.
{"formula": "CaTe2O5", "space_group": "P2_1/c", "property": "spin–orbit splittings at the band edges", "method": {"name": "r²SCAN with spin–orbit coupling", "program": "dft", "known_error": "In our tests on 11 semiconductors with no atom heavier than tellurium, r²SCAN's split-off energies were typically 5% under the measured ones (in Carrier and Wei, arXiv:cond-mat/0403409), while its gaps are usually too narrow, and its spin splittings have had only one test against measurement (Sakano et al., arXiv:1205.3005)."}, "notes": ["The bands, and so the gap, were made self-consistent with spin–orbit coupling, with no atom moved.", "The crystal has an inversion, which with time reversal keeps every level twofold, so no band's spins are split.", "Coordinates of k are in the reciprocal axes of the conventional cell.", "The remaining notes are on the crystal's structure and ground state.", "The gap in r²SCAN is typically 20 to 30% too narrow, by our tests."], "structure": {"cell": {"a": 9.469, "b": 5.735, "c": 11.093, "beta": 114.76}, "sites": [["Ca", "4e", 0.0221, 0.2012, 0.1396], ["Te", "4e", 0.2612, 0.6809, 0.2215], ["Te", "4e", 0.3492, 0.143, 0.4901], ["O", "4e", 0.1171, 0.6428, 0.5866], ["O", "4e", 0.1391, 0.511, 0.2855], ["O", "4e", 0.2043, 0.522, 0.8453], ["O", "4e", 0.2253, 0.0883, 0.5977], ["O", "4e", 0.4779, 0.6066, 0.0909]], "relaxed_in": "r²SCAN", "starting_structure": "a measured one from the Crystallography Open Database"}, "values": {"r²SCAN_gap_without_the_coupling_eV": 3.89, "r²SCAN_gap_with_the_coupling_eV": 3.88, "valence_top_at": "near k = (0.5, 0.25, 0)", "conduction_bottom_at": "Γ", "valence_spin_splitting_meV": 0, "valence_spin_splitting_coefficient_α_eV_Å": 0, "conduction_spin_splitting_meV": 0, "conduction_spin_splitting_coefficient_α_eV_Å": 0}, "ground_state": {"method": "r²SCAN", "program": "dft", "energy_above_hull_meV_per_atom": 0, "magnetic_order": "none"}, "notes_on_the_results": {"notes": ["Without the coupling, neither edge is a threefold level that lies clear of the other bands, so no split-off energy is given."]}, "run_times": {"this_property": ["r²SCAN+SOC single point with band energies (32 atoms, 16 k-points, with a search for the band edges over many further k-points): 43 s on 16 vCPUs (AMD EPYC)."]}}